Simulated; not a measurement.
{"formula": "BiSBr", "space_group": "Pnma", "property": "an insulator's quasiparticle gap, as photoemission measures it", "method": {"name": "G₀W₀, starting from the crystal as relaxed in r²SCAN+rVV10", "program": "dft", "settings": {"start": "HSE06"}, "as_run": ["G₀W₀ from HSE06, by the DFT code, on the structure that r²SCAN+rVV10 relaxed in the DFT code, with the screening's full dependence on frequency and without spin–orbit coupling or phonons."], "by_quantity": ["band gap, least direct gap: G₀W₀ from HSE06"], "in_general": "One step of many-body perturbation theory corrects a starting functional's band edges for screened exchange and correlation. Excitons, phonons and spin–orbit coupling, which usually lower absorption edges, are left out. Started from r²SCAN it averaged 0.1 eV above 24 simple solids' measured gaps, and started from HSE06 0.3, scattering by 0.2. From r²SCAN, shallow filled d levels left gaps too narrow, by 1.4 eV in CuCl and 0.5 in ZnO, probably partly because our basis is incomplete. The DFT code calculates the quasiparticle levels. Our own scripts extrapolate them in plane waves and k-points, interpolate the corrections onto the crystal's denser bands, and for heavy atoms may estimate spin–orbit coupling from its effect in r²SCAN."}, "notes": ["G₀W₀ from HSE06, by the DFT code, on the structure that r²SCAN+rVV10 relaxed in the DFT code, with the screening's full dependence on frequency and without spin–orbit coupling or phonons."], "caution": "Some of these results are doubtful; see the notes after them.", "values": {"band_gap_by_G₀W₀_from_HSE06_in_eV": 3.02, "least_direct_gap_by_G₀W₀_from_HSE06_in_eV": 3.18, "excess_of_the_least_direct_gap_over_the_band_gap_by_G₀W₀_from_HSE06_in_eV": 0.17}, "structure": {"cell": {"a": 8.23, "b": 4.06, "c": 9.821}, "sites": [["Bi", "4c", 0.1366, 0.25, 0.132], ["S", "4c", 0.3344, 0.25, 0.4483], ["Br", "4c", 0.0106, 0.25, 0.6742]], "relaxed_in": "r²SCAN+rVV10", "starting_structure": "a calculated one from the Materials Project"}, "notes_on_the_results": {"notes": ["Band gap by G₀W₀: 3.02 eV, indirect, from a point near k = (0, 0.19, 0) to a point near k = (0.25, 0, 0.33). The least direct gap is 3.18 eV, at Γ. Here k is in the reciprocal axes of the conventional cell.", "In HSE06, G₀W₀'s two edge states lie 2.68 eV apart. With bare exact exchange in place of HSE06's exchange and correlation they would lie 7.8 eV apart, so screening takes back 4.7 eV. The quasiparticles' weights Z are 0.78 at the top and 0.81 at the bottom.", "Convergence: 20 k-points, with the screening and the empty bands cut off at 100 eV, give an unconverged 2.92 eV. Extrapolating the mesh, from 8 and 20 points, changes that by −0.02 eV. Extrapolating the basis, by runs with harder PAW files and cutoffs of up to 260 eV on a coarser mesh, from r²SCAN, and by a remainder that is fitted to higher cutoffs in small cells, changes it by +0.12 eV. An edge lies between the mesh's points, where the correction is interpolated. The numerical error is about ±0.06 eV, mostly from the basis.", "Spin–orbit coupling narrows r²SCAN's gap by 0.62 eV."], "on_the_method": {"caveats": ["An edge lies between the mesh's points, where the correction is interpolated. The numerical error is about ±0.06 eV, mostly from the basis."], "uncertainty_of_the_calculation": {"band gap": "0.06 eV"}}}, "run_times": {"this_calculation": ["G₀W₀@HSE06 quasiparticle energies with their ground state (12 atoms, 8 k-points, 801 bands, 100 eV screening cutoff): 62 min on 4 vCPUs (AMD EPYC).", "G₀W₀@HSE06 quasiparticle energies with their ground state (12 atoms, 20 k-points, 801 bands, 100 eV screening cutoff): 8.6 min on 16 vCPUs (AMD EPYC).", "G₀W₀@r²SCAN quasiparticle energies with their ground state, 3 runs (12 atoms, 2 k-points): from 88 s (801 bands, 100 eV screening cutoff) to 4.8 min (1,671 bands, 165 eV screening cutoff) on 4 vCPUs, summing to 9.4 min.", "G₀W₀@r²SCAN quasiparticle energies with their ground state (12 atoms, 2 k-points, 3,216 bands, 260 eV screening cutoff): 7.2 min on 16 vCPUs (AMD EPYC).", "r²SCAN+rVV10 single point with band energies (12 atoms, 36 k-points, bands at 8 k-points): 15 s on 4 vCPUs (Intel Xeon).", "r²SCAN single point, 2 runs (12 atoms): 8 s (36 k-points) and 16 s (126 k-points) on 4 vCPUs (Intel Xeon).", "r²SCAN single point with band energies (12 atoms, 36 k-points, bands at 69 k-points): 6 s on 16 vCPUs (AMD EPYC).", "r²SCAN single point with band energies, 3 runs (12 atoms, 36 k-points): from 10 s (bands at 3 k-points) to 23 s (bands at 34 k-points) on 4 vCPUs (Intel Xeon), summing to 44 s.", "r²SCAN+SOC single point with band energies (12 atoms, 36 k-points, with a search for the band edges over many further k-points): 3.6 min on 16 vCPUs (AMD EPYC).", "Together these used 10 vCPU-hours."]}}